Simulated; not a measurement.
{"formula": "YTiNi", "space_group": "P4/nmm", "property": "phonon-limited electrical resistivity", "method": {"name": "Harmonic phonons and their coupling to the electrons by linear response in r²SCAN, without spin–orbit coupling, and then the Boltzmann equation, whose result our own script scales to the converged plasma energy", "program": "dft", "known_error": "In our tests it gave 0.35 to 1.6 times the measured resistivities of 37 compounds, and typically 0.85 times."}, "notes": ["The mesh of phonons stands for a supercell 12 Å wide. The electrons' smearing of 0.4 eV, with which the phonons were calculated, can hide a weak charge-density wave. For the sums over the Fermi surface, the phonons and their coupling were interpolated onto a much denser mesh.", "The resistivity that is given without an axis is the inverse of the conductivity's mean over directions, the mean free path is a mean too, and the plasma energy a root mean square.", "The mean free path isn't scaled to the converged plasma energy, and its convergence with the mesh for the Fermi surface wasn't checked. With an eighth of the points on the mesh for the Fermi surface, the resistivity comes out within 1%, and the wire's differs by under 1%. The full mesh's density of states is within 3% of the converged one. The phonons' own mesh wasn't refined. At q = (0.5, 0, 0), q = (0.5, 0, 0.5), q = (0.5, 0.5, 0) and q = (0.5, 0.5, 0.5) in the reciprocal axes of the cell that is given, where a distortion would double the primitive cell, the phonons are merely interpolated, so an instability there could be missed.", "Spin fluctuations are left out, and if they are strong here they would add to the resistivity.", "In our tests on 20 superconductors, λ in r²SCAN was typically 1.5 times the value inferred from experiment."], "caution": "Some of these results are doubtful; see the notes after them.", "values": {"resistivity_300K_microohm_cm": 49, "resistivity_by_axis_300K_microohm_cm": {"a": 45, "c": 61}, "resistivity_rise_300K_percent_per_K": 0.36, "resistivity_77K_microohm_cm": 8.0, "resistivity_of_8nm_wire_along_best_of_three_axes_300K_microohm_cm": 58, "current_weighted_mean_free_path_300K_nm": 2.9, "drude_lifetime_300K_fs": 8.9, "electronic_thermal_conductivity_by_wiedemann_franz_300K_W_per_m_K": 15, "plasma_energy_eV": 3.3, "plasma_energy_by_axis_eV": {"a": 3.5, "c": 3.0}, "root_mean_square_fermi_speed_1e6_m_per_s": 0.28, "states_of_both_spins_at_fermi_level_per_eV_per_atom": 1.03, "electron_phonon_coupling_lambda": 0.49, "transport_electron_phonon_coupling": 0.5, "phonon_energy_below_which_half_of_the_transport_coupling_lies_meV": 16, "phonon_energy_below_which_half_of_the_resistivity_at_77K_lies_meV": 12}, "structure": {"origin_choice": 2, "cell": {"a": 4.316, "c": 6.237}, "sites": [["Y", "2c", 0.25, 0.25, 0.3726], ["Ti", "2a", 0.75, 0.25, 0], ["Ni", "2c", 0.25, 0.25, 0.8146]], "relaxed_in": "r²SCAN", "starting_structure": "a calculated one from the Alexandria database"}, "ground_state": {"method": "r²SCAN", "program": "dft", "energy_above_hull_meV_per_atom": 0, "magnetic_order": "none"}, "notes_on_the_results": {"notes": ["In μΩ cm, the resistivity is 1207 times the transport coupling, λ_tr, over the square of the plasma energy in eV, times 0.96 for how fully 300 K excites the phonons, and times 0.95 for the rest: the current favours the states that scatter least, and the bands change within kT of the Fermi level. The rise with temperature and the value at 77 K are by Ziman's formula, which at 77 K lay 10 to 80% above the full Boltzmann equation in our tests.", "The mean free path is so short that a real crystal's resistivity would begin to saturate, below the value given. The wire is a square one along a, the best of three directions at right angles, whose walls scatter every electron diffusely. Wires in other directions may differ: in our two tests on cubic metals, they gave up to 7% more in NiAl, and about twice as much in ReO₃."]}, "run_times": {"this_property": ["r²SCAN single point, 2 runs (6 atoms): 6 s (72 k-points) and 27 s (720 k-points) on 4 vCPUs (Intel Xeon).", "r²SCAN relaxation (6 atoms, 360 k-points, 3 steps): 12 s on 4 vCPUs (Intel Xeon).", "r²SCAN DFPT electron–phonon coupling with its ground state, Boltzmann resistivity and Eliashberg equations (6 atoms, 486 k-points, 18-point q-mesh, 9,216-point fine k- and q-mesh): 5.9 min on 60 vCPUs (Intel Xeon).", "Together these used 5.9 vCPU-hours."]}}